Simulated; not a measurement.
{"series": "Core levels after adsorption of chlorinating gases on bare W(110)", "what_changes": "the gas", "about": "These values are gathered from the members' own records, and the series may have further members that aren't given here. A pair of members is compared in the methods that have both. The methods disagree on it if two put it in opposite orders, each by more than any stated margin, and it's otherwise too close to tell if one is within that margin. Signs are counted likewise. A percentage is null where the mean size is within the margin. Agreement between methods doesn't show that they're right.", "quantities": [{"quantity": "Cl 2p3/2 binding energy from the Fermi level, in eV", "methods_and_checks": ["Plane-wave PAW DFT in VASP 6.6.1, as the difference of total energies with and without a core hole, corrected on a surface for the hole's periodic images. Each functional takes the same structure, which r²SCAN+rVV10 in our DFT code relaxed, mostly from a learned potential's proposal. Each element's binding energies are tied to one measured line, so the functionals' agreement on their size shows little, and it's their changes between members that test them. The runs have a frozen core, and on our test molecules r²SCAN's 2p shifts of Al, Si, P and S were on average 6 to 7% larger than all-electron PySCF's, by up to 0.6 eV, and some metals' were off by as large a share or more. A small shift whose initial- and final-state parts nearly cancel can be off by a larger one. A member with unlike atoms of an element gives the sort that its note names. Unless the quantity names an element, that atom can be of another element from one member to the next, as the one that binds comes first. Outside metals each face has its own zero, its vacuum level, so a change of binding energy between faces includes that of their potentials, and spectra wouldn't show it as it stands. Members can differ in their site and coverage, and their own records have the known errors."], "members": [{"member": "HCl", "note": "2p3/2 of Cl in HCl, bonded to H, and to W of the surface; its sort is unchecked against measurements", "r²SCAN": 200.75, "RPBE": 200.7, "PBEsol": 200.68}, {"member": "BCl3", "note": "2p3/2 of Cl in BCl3, bonded to B, and to W of the surface; its sort is unchecked against measurements", "r²SCAN": 199.7, "RPBE": 199.73, "PBEsol": 199.74}], "agreement": {"margin": 0.1, "all methods": {"on_each_member's_sign": {"agree": 2, "disagree": 0}, "on_each_pair's_order": {"agree": 1, "disagree": 0}}, "RPBE against r²SCAN": {"on_each_member's_sign": {"agree": 2, "disagree": 0}, "on_each_pair's_order": {"agree": 1, "disagree": 0}, "mean_difference": -0.01, "mean_absolute_difference_as_percent_of_the_mean_size": 0.0, "mean_absolute_difference_in_changes_between_members_as_percent_of_their_mean_size": 7.6}, "PBEsol against r²SCAN": {"on_each_member's_sign": {"agree": 2, "disagree": 0}, "on_each_pair's_order": {"agree": 1, "disagree": 0}, "mean_difference": -0.015, "mean_absolute_difference_as_percent_of_the_mean_size": 0.0, "mean_absolute_difference_in_changes_between_members_as_percent_of_their_mean_size": 10.5}}}, {"quantity": "shift of the named atom's line from the free molecule's, in eV", "methods_and_checks": ["Plane-wave PAW DFT in VASP 6.6.1, as the difference of total energies with and without a core hole, corrected on a surface for the hole's periodic images. Each functional takes the same structure, which r²SCAN+rVV10 in our DFT code relaxed, mostly from a learned potential's proposal. Each element's binding energies are tied to one measured line, so the functionals' agreement on their size shows little, and it's their changes between members that test them. The runs have a frozen core, and on our test molecules r²SCAN's 2p shifts of Al, Si, P and S were on average 6 to 7% larger than all-electron PySCF's, by up to 0.6 eV, and some metals' were off by as large a share or more. A small shift whose initial- and final-state parts nearly cancel can be off by a larger one. A member with unlike atoms of an element gives the sort that its note names. Unless the quantity names an element, that atom can be of another element from one member to the next, as the one that binds comes first. Outside metals each face has its own zero, its vacuum level, so a change of binding energy between faces includes that of their potentials, and spectra wouldn't show it as it stands. Members can differ in their site and coverage, and their own records have the known errors."], "members": [{"member": "HCl", "note": "2p3/2 of Cl in HCl, bonded to H, and to W of the surface; counted from free HCl's Cl bonded to H; its sort is unchecked against measurements", "r²SCAN": -1.73, "RPBE": -2.01, "PBEsol": -1.79}, {"member": "BCl3", "note": "1s of B in BCl3, bonded to 3 Cl, and to 3 W of the surface; counted from free BCl3's B bonded to 3 Cl; its sort is unchecked against measurements", "r²SCAN": -3.28, "RPBE": -3.25, "PBEsol": -3.06}], "agreement": {"margin": 0.1, "all methods": {"on_each_member's_sign": {"agree": 2, "disagree": 0}, "on_each_pair's_order": {"agree": 1, "disagree": 0}}, "RPBE against r²SCAN": {"on_each_member's_sign": {"agree": 2, "disagree": 0}, "on_each_pair's_order": {"agree": 1, "disagree": 0}, "mean_difference": -0.125, "mean_absolute_difference_as_percent_of_the_mean_size": 6.2, "mean_absolute_difference_in_changes_between_members_as_percent_of_their_mean_size": 20.0}, "PBEsol against r²SCAN": {"on_each_member's_sign": {"agree": 2, "disagree": 0}, "on_each_pair's_order": {"agree": 1, "disagree": 0}, "mean_difference": 0.08, "mean_absolute_difference_as_percent_of_the_mean_size": 5.6, "mean_absolute_difference_in_changes_between_members_as_percent_of_their_mean_size": 18.1}}}, {"quantity": "shift from the substrate's own line, of a surface atom that the species has changed, in eV", "methods_and_checks": ["Plane-wave PAW DFT in VASP 6.6.1, as the difference of total energies with and without a core hole, corrected on a surface for the hole's periodic images. Each functional takes the same structure, which r²SCAN+rVV10 in our DFT code relaxed, mostly from a learned potential's proposal. Each element's binding energies are tied to one measured line, so the functionals' agreement on their size shows little, and it's their changes between members that test them. The runs have a frozen core, and on our test molecules r²SCAN's 2p shifts of Al, Si, P and S were on average 6 to 7% larger than all-electron PySCF's, by up to 0.6 eV, and some metals' were off by as large a share or more. A small shift whose initial- and final-state parts nearly cancel can be off by a larger one. A member with unlike atoms of an element gives the sort that its note names. Unless the quantity names an element, that atom can be of another element from one member to the next, as the one that binds comes first. Outside metals each face has its own zero, its vacuum level, so a change of binding energy between faces includes that of their potentials, and spectra wouldn't show it as it stands. Members can differ in their site and coverage, and their own records have the known errors."], "members": [{"member": "HCl", "note": "4f7/2 of surface W bonded to 10 W, and to Cl of the species; its sort is unchecked against measurements", "r²SCAN": -0.12, "RPBE": -0.12, "PBEsol": -0.1}, {"member": "BCl3", "note": "4f7/2 of surface W bonded to 10 W, and to Cl and B of the species; its sort is unchecked against measurements", "r²SCAN": -0.02, "RPBE": -0.02, "PBEsol": -0.01}], "agreement": {"margin": 0.1, "all methods": {"on_each_member's_sign": {"agree": 0, "disagree": 0, "too_close_to_tell": 2}, "on_each_pair's_order": {"agree": 0, "disagree": 0, "too_close_to_tell": 1}}, "RPBE against r²SCAN": {"on_each_member's_sign": {"agree": 1, "disagree": 0, "too_close_to_tell": 1}, "on_each_pair's_order": {"agree": 0, "disagree": 0, "too_close_to_tell": 1}, "mean_difference": 0.0, "mean_absolute_difference_as_percent_of_the_mean_size": null, "mean_absolute_difference_in_changes_between_members_as_percent_of_their_mean_size": null}, "PBEsol against r²SCAN": {"on_each_member's_sign": {"agree": 0, "disagree": 0, "too_close_to_tell": 2}, "on_each_pair's_order": {"agree": 0, "disagree": 0, "too_close_to_tell": 1}, "mean_difference": 0.015, "mean_absolute_difference_as_percent_of_the_mean_size": null, "mean_absolute_difference_in_changes_between_members_as_percent_of_their_mean_size": null}}}]}